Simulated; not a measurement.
{"formula": "Sc5ZrIr6", "space_group": "Immm", "property": "relaxed structure and formation energy", "method": {"name": "r²SCAN", "program": "our DFT code", "known_error": "On alloys and other crystals with few anions or none in our tests, it missed measured formation enthalpies by 0.05 eV per atom and volumes by 1.5% on average. Its competing phases and elements may have used any of our builds. Put on one zero, their energies agreed within 0.13 meV per atom in nine of ten, but about one magnetic run in fifty ended in another state."}, "notes": ["A learned potential took the relaxation's first steps, and DFT finished it. No distortion of lower symmetry was looked for, except any that an order of spins or orbitals brings, so the crystal may be unstable against one.", "The values with spin–orbit coupling rest on a further run, with no atom moved. All the others leave it out. In our tests on six compounds, our DFT code and VASP differed by 0.01 eV per atom on average in the coupling's effect on the formation energy.", "The hull is built from a list of measured and predicted phases of these elements, in the same method. Most of those were relaxed by a learned potential and then loosely by DFT, which in a few left the potential's cell as it was.", "In our tests the cohesive energies of 22 transition metals missed by 0.4 eV per atom on average, and a compound carries its elements' errors in proportion.", "The states at the Fermi level are averaged over about 0.1 eV.", "A label such as Sc1 counts that element's sites, in the structure's order.", "The formation energy is relative to hcp Sc (ferromagnetic in r²SCAN, unlike the real metal; the moments lower that metal by about 40 meV per Sc atom), ω-Zr (lower in r²SCAN than its usual form) and fcc Ir."], "caution": "Some of these results are doubtful; see the notes after them.", "structure": {"cell": {"a": 4.61, "b": 6.345, "c": 13.83}, "sites": [["Sc", "2a", 0, 0, 0], ["Sc", "4i", 0, 0, 0.3311], ["Sc", "4j", 0.5, 0, 0.1668], ["Zr", "2d", 0.5, 0, 0.5], ["Ir", "4h", 0, 0.2485, 0.5], ["Ir", "8l", 0, 0.2508, 0.1657]], "relaxed_in": "r²SCAN", "before_relaxation": {"source": "a calculated one from the Alexandria database", "space_group": "Immm", "cell": {"a": 4.487, "b": 6.806, "c": 13.435}, "sites": [["Sc", "2a", 0, 0, 0], ["Sc", "4i", 0, 0, 0.3305], ["Sc", "4j", 0.5, 0, 0.1664], ["Zr", "2d", 0.5, 0, 0.5], ["Ir", "4h", 0, 0.2486, 0.5], ["Ir", "8l", 0, 0.2507, 0.166]]}}, "values": {"formation_energy_eV_per_atom": -1.081, "energy_above_hull_meV_per_atom": 16, "cohesive_energy_eV_per_atom": 6.79, "band_gap_eV": 0.0, "states_at_fermi_level_per_eV_per_atom": 0.53, "unenhanced_sommerfeld_coefficient_mJ_per_K2_per_mol_of_atoms": 1.24, "density_g_per_cm3": 12.06, "volume_Å3_per_atom": 16.86, "magnetic_order": "none", "formation_energy_with_spin_orbit_eV_per_atom": -1.063, "band_gap_with_spin_orbit_eV": 0.0, "states_at_fermi_level_with_spin_orbit_per_eV_per_atom": 0.55, "dimensions_of_bonding": 3, "is_polar": false, "nearest_neighbours_Å": {"Zr–Ir": 2.78, "Sc–Ir": 2.79}, "neighbours": {"Sc1": "8 Ir (4 at 2.79 and 4 at 2.80 Å), 2 Zr at 3.17 Å and 4 Sc at 3.26 Å", "Sc2": "8 Ir (2 at 2.79, 4 at 2.80 and 2 at 2.82 Å), 4 Sc (2 at 3.17 and 2 at 3.24 Å) and 2 Zr at 3.28 Å", "Sc3": "8 Ir (6 at 2.80 and 2 at 2.81 Å) and 6 Sc (2 at 3.17, 2 at 3.24 and 2 at 3.26 Å)", "Zr": "8 Ir (4 at 2.78 and 4 at 2.79 Å) and 6 Sc (2 at 3.17 and 4 at 3.28 Å)", "Ir1": "2 Zr at 2.79 Å, 6 Sc (4 at 2.80 and 2 at 2.82 Å) and 6 Ir (1 at 3.15, 1 at 3.19 and 4 at 3.25 Å)", "Ir2": "1 Zr at 2.78 Å, 7 Sc (2 at 2.79, 4 at 2.80 and 1 at 2.81 Å) and 6 Ir at 3.16 to 3.28 Å"}, "lowest_mixture_of_other_formulas": [{"formula": "ScIr", "space_group": "Pm-3m", "share_of_atoms": 0.833, "formation_energy_eV_per_atom": -1.122, "structure_is_from": "the Materials Project"}, {"formula": "ZrIr", "space_group": "Cmcm", "share_of_atoms": 0.167, "formation_energy_eV_per_atom": -0.972, "structure_is_from": "the Materials Project"}], "energy_above_that_mixture_meV_per_atom": 16}, "notes_on_the_results": {"notes": ["In a separate calculation of its elastic constants at 0 K, a strain lowered the structure's energy, so it came out mechanically unstable. These values are for it undistorted.", "Another structure of this formula, one from Alexandria in space group Immm too, with much the same sites, lies 7 meV per atom below the crystal. That structure has a formation energy of −1.087 eV per atom and 16.8 Å³ per atom, and is listed with 12 atoms in its primitive cell. On its own mesh of k-points, that structure's gap is zero in r²SCAN.", "Weak moments appear on a coarse mesh of k-points, but not on the finest."]}, "run_times": {"relaxation_and_ground_state": ["The learned potential PET-MAD, first guess at the structure, which DFT may not use (12 atoms): 10 s on 4 vCPUs (AMD EPYC).", "Our DFT code, r²SCAN single point, 5 runs (12 atoms): from 10 s (160 k-points, light settings) to 26 s (48 k-points, spin-polarised) on 4 vCPUs (AMD EPYC), summing to 1.7 min.", "Our DFT code, r²SCAN single point, 2 runs (12 atoms, 480 k-points, spin-polarised): 24 to 30 s each on 16 vCPUs (AMD EPYC).", "Our DFT code, r²SCAN relaxation, 3 runs (12 atoms): from 17 s (480 k-points, 4 steps) to 46 s (192 k-points, spin-polarised, 10 steps) on 16 vCPUs (AMD EPYC), summing to 1.8 min.", "Our DFT code, r²SCAN single point with band energies (12 atoms, 240 k-points, bands at 220 k-points): 12 s on 16 vCPUs (AMD EPYC).", "Our DFT code, r²SCAN single point with density of states (12 atoms, 135 k-points, 1,080-point k-mesh for the density of states): 11 s on 16 vCPUs (AMD EPYC).", "Our DFT code, r²SCAN+SOC single point with density of states (12 atoms, 135 k-points, 1,080-point k-mesh for the density of states): 48 s on 16 vCPUs (AMD EPYC).", "Together these used 69 vCPU-minutes."]}}